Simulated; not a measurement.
{"formula": "La6Se5S", "space_group": "C2/m", "property": "relaxed structure and formation energy", "method": {"name": "r²SCAN+rVV10", "program": "dft"}, "notes": ["A learned potential took the relaxation's first steps, and DFT finished it. No distortion of lower symmetry was looked for, except any that an order of spins or orbitals brings, so the crystal may be unstable against one.", "The hull is built from a list of measured and predicted phases of these elements, in the same method. Most of those were relaxed by a learned potential and then loosely by DFT, which in a few left the potential's cell as it was.", "The states at the Fermi level are averaged over about 0.1 eV.", "A label such as La1 counts that element's sites, in the structure's order.", "The formation energy is relative to double hcp La, trigonal Se and orthorhombic S₈.", "Our list of phases has no other structure of this formula, so none was compared."], "structure": {"cell": {"a": 7.409, "b": 12.82, "c": 7.403, "beta": 109.49}, "sites": [["La", "4i", 0.2568, 0, 0.7433], ["La", "8j", 0.2423, 0.3379, 0.7412], ["Se", "2a", 0, 0, 0], ["Se", "4g", 0, 0.3298, 0], ["Se", "4h", 0, 0.1662, 0.5], ["S", "2d", 0, 0.5, 0.5]], "relaxed_in": "r²SCAN+rVV10", "before_relaxation": {"source": "a calculated one from the Alexandria database", "space_group": "C2/m", "cell": {"a": 7.426, "b": 12.882, "c": 7.434, "beta": 109.58}, "sites": [["La", "4i", 0.2569, 0, 0.7441], ["La", "8j", 0.2431, 0.3379, 0.7424], ["Se", "2a", 0, 0, 0], ["Se", "4g", 0, 0.33, 0], ["Se", "4h", 0, 0.1663, 0.5], ["S", "2d", 0, 0.5, 0.5]]}}, "values": {"formation_energy_eV_per_atom": -2.303, "energy_above_hull_meV_per_atom": 3, "cohesive_energy_eV_per_atom": 5.8, "band_gap_eV": 0.0, "states_at_fermi_level_per_eV_per_atom": 0.58, "unenhanced_sommerfeld_coefficient_mJ_per_K2_per_mol_of_atoms": 1.37, "density_g_per_cm3": 6.31, "volume_Å3_per_atom": 27.62, "magnetic_order": "none", "dimensions_of_bonding": 3, "is_polar": false, "nearest_neighbours_Å": {"La–S": 2.93, "La–Se": 3.02}, "neighbours": {"La1": "1 S at 2.94 Å and 5 Se (2 at 3.02, 2 at 3.05 and 1 at 3.11 Å) [LaSSe₅ octahedron]", "La2": "1 S at 2.93 Å and 5 Se (2 at 3.02, 2 at 3.03 and 1 at 3.08 Å) [LaSSe₅ octahedron]", "Se1": "6 La (4 at 3.03 and 2 at 3.11 Å)", "Se2": "6 La (2 at 3.03, 2 at 3.05 and 2 at 3.08 Å)", "Se3": "6 La at 3.02 Å", "S": "6 La (4 at 2.93 and 2 at 2.94 Å)"}, "lowest_mixture_of_other_formulas": [{"formula": "LaSe", "space_group": "Fm-3m", "share_of_atoms": 0.833, "formation_energy_eV_per_atom": -2.274, "structure_is_from": "the Materials Project"}, {"formula": "LaS", "space_group": "Fm-3m", "share_of_atoms": 0.167, "formation_energy_eV_per_atom": -2.466, "structure_is_from": "the Materials Project"}], "energy_above_that_mixture_meV_per_atom": 3}, "notes_on_the_results": {"notes": ["Through its 5 Se and 1 S, each La shares edges with 12 La, and corners with 6 La (La–S/Se–La 176 to 180°).", "The relaxed crystal is itself among the listed phases, one from Alexandria.", "No lower state came from starting with parallel or opposed spins."], "on_the_method": {"known_error": "On compounds with a large volume per atom in our tests, it missed measured formation enthalpies by 0.06 eV per atom and volumes by 1.7% on average. Its competing phases and elements may have used any of our builds. Put on one zero, their energies agreed within 0.13 meV per atom in nine of ten, but about one magnetic run in fifty ended in another state."}}, "run_times": {"relaxation_and_ground_state": ["The learned potential PET-MAD, first guess at the structure, which DFT may not use (12 atoms): 12 s on 4 vCPUs (AMD EPYC).", "r²SCAN+rVV10 single point (12 atoms, 3×3×3 k-mesh, spin-polarised): 17 s on 4 vCPUs (AMD EPYC).", "r²SCAN+rVV10 single point, 11 runs: from 9 s (12 atoms, 5×5×5 k-mesh, light settings) to 22 s (12 atoms, 5×5×5 k-mesh, spin-polarised, light settings) on 16 vCPUs (AMD EPYC), summing to 2.7 min.", "r²SCAN+rVV10 relaxation (12 atoms, 5×5×5 k-mesh, 5 steps): 8 s on 16 vCPUs (AMD EPYC).", "r²SCAN+rVV10 single point with band energies (12 atoms, 135 k-points, bands at 211 k-points): 27 s on 16 vCPUs (AMD EPYC).", "Together these used 54 vCPU-minutes."]}}